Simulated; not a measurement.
{"formula": "GeSb2Te4", "space_group": "R3m", "property": "Seebeck coefficient against doping and temperature", "of": {"carriers": "holes"}, "method": {"name": "Boltzmann equation at a constant relaxation time, on HSE06's bands with spin–orbit coupling, as our own script fitted them to its levels and r²SCAN's", "program": "The DFT code and BoltzTraP2 26.3.1", "known_error": "In our tests on five undoped semimetals at 300 K, it had the wrong sign in two, and missed the measured coefficients by 8 to 79 μV/K, while it gave another, Fe₂VAl, a false gap of about 1 eV. In later tests with the DFT code on ScAs and WSi₂, whose bands overlap by over 1 eV, it had the right signs, and missed their small coefficients by up to 7 μV/K. Our only test on a doped crystal whose bands overlap by over 0.1 eV in r²SCAN was Cu₃SbSe₄, which is really a semiconductor, and there it missed measured coefficients by up to 370 μV/K."}, "notes": ["BoltzTraP2 interpolated the bands from 334 k-points that symmetry leaves distinct, and misses further points near the edges by about 10 meV.", "Each mass is that of one parabolic band with as many holes and the same conductivity or Seebeck coefficient. Those are of the holes alone, and count the undoped crystal's own among them.", "The values without an axis are for grains of all orientations side by side.", "While one sign of carrier conducts, the coefficient depends on how the relaxation time changes with energy, and not on its length. The second set of values has scattering in proportion to the density of states, which in doped crystals missed measurements by more, nearly always falling short, and sometimes had the wrong sign. Among undoped semimetals it had the measured sign in CoSi, NbP, NbAs, TaAs and ScAs, but on r²SCAN's bands not in Fe₂VAl.", "Doping only moves the Fermi level in the static crystal's bands, which is crude at 10²¹ per cm³. Phonon drag and polarons are left out, and whether the crystal can be so doped or so heated isn't calculated.", "The remaining notes are on the crystal's structure and ground state.", "Without spin–orbit coupling, a narrow gap in r²SCAN+rVV10 of a compound of Sb, Te, Hg or Tl can be too wide as well as too narrow.", "With spin–orbit coupling a gap in r²SCAN+rVV10 is usually too narrow, so it needn't be nearer the real one than the gap without."], "caution": "Some of these results are doubtful; see the notes after them.", "structure": {"cell": {"a": 4.223, "c": 42.779}, "sites": [["Ge", "3a", 0, 0, 0], ["Sb", "3a", 0, 0, 0.2422], ["Sb", "3a", 0, 0, 0.4816], ["Te", "3a", 0, 0, 0.1081], ["Te", "3a", 0, 0, 0.3663], ["Te", "3a", 0, 0, 0.6164], ["Te", "3a", 0, 0, 0.8624]], "relaxed_in": "r²SCAN+rVV10", "starting_structure": "a calculated one from the Materials Project"}, "values": {"net_doping_per_cm3": [1e+18, 1e+19, 1e+20, 1e+21], "seebeck_coefficient_microvolt_per_K": {"300 K": [20, 51, 51, 16], "600 K": [21, 42, 92, 33], "900 K": [18, 30, 96, 59]}, "seebeck_coefficient_with_scattering_by_density_of_states_microvolt_per_K": {"300 K": [0, 16, -10, -24], "600 K": [-20, -15, -3, -22], "900 K": [-16, -16, -8, -16]}, "seebeck_coefficient_by_axis_microvolt_per_K": {"a": {"300 K": [4, 41, 54, 15], "600 K": [5, 27, 93, 30], "900 K": [3, 16, 90, 53]}, "c": {"300 K": [90, 89, 42, 19], "600 K": [107, 112, 91, 45], "900 K": [100, 108, 120, 80]}}, "conductivity_over_relaxation_time_1e18_per_ohm_m_s": {"300 K": [2.9, 3.2, 9.5, 35], "600 K": [4.5, 4.7, 8.9, 34], "900 K": [6.4, 6.5, 9.1, 34]}, "conductivity_over_relaxation_time_by_axis_1e18_per_ohm_m_s": {"a": {"300 K": [3.5, 3.8, 11, 41], "600 K": [5.8, 5.8, 11, 40], "900 K": [8.2, 8.3, 11, 39]}, "c": {"300 K": [1.6, 2.0, 5.9, 23], "600 K": [2.1, 2.4, 5.5, 22], "900 K": [2.9, 3.0, 5.2, 22]}}, "undoped_seebeck_coefficient_microvolt_per_K": {"300 K": 15, "600 K": 19, "900 K": 16}, "undoped_seebeck_coefficient_with_scattering_by_density_of_states_microvolt_per_K": {"300 K": -2, "600 K": -21, "900 K": -16}, "undoped_seebeck_coefficient_by_axis_microvolt_per_K": {"a": {"300 K": 0, "600 K": 3, "900 K": 2}, "c": {"300 K": 89, "600 K": 106, "900 K": 100}}, "undoped_conductivity_over_relaxation_time_1e18_per_ohm_m_s": {"300 K": 2.9, "600 K": 4.5, "900 K": 6.4}, "undoped_conductivity_over_relaxation_time_by_axis_1e18_per_ohm_m_s": {"a": {"300 K": 3.5, "600 K": 5.8, "900 K": 8.2}, "c": {"300 K": 1.5, "600 K": 2.1, "900 K": 2.8}}, "undoped_carriers_of_each_sign_per_cm3": {"300 K": 8.9e+18, "600 K": 1.9e+19, "900 K": 3.8e+19}, "fermi_level_below_the_valence_band_top_eV": {"300 K": [0.05, 0.07, 0.2, 0.53], "600 K": [0.04, 0.06, 0.17, 0.52], "900 K": [0.03, 0.05, 0.14, 0.5]}, "conductivity_mass_in_electron_masses": {"300 K": [0.15, 0.16, 0.3, 0.8], "600 K": [0.23, 0.24, 0.33, 0.82], "900 K": [0.32, 0.33, 0.4, 0.84]}, "seebeck_mass_in_electron_masses": {"300 K": [0.26, 0.27, 0.38, 0.54], "600 K": [0.33, 0.34, 0.42, 0.56], "900 K": [0.41, 0.41, 0.46, 0.67]}, "highest_power_factor_over_relaxation_time_1e10_W_per_m_K2_s": {"300 K": 3.6, "600 K": 8.5, "900 K": 13}, "doping_at_that_power_factor_per_cm3": {"300 K": 2e+20, "600 K": 2e+20, "900 K": 3e+20}, "seebeck_coefficient_at_that_power_factor_microvolt_per_K": {"300 K": 49, "600 K": 82, "900 K": 91}, "with_a_coefficient_of_at_least_100_microvolt_per_K": {"highest_power_factor_over_relaxation_time_1e10_W_per_m_K2_s": {"900 K": 11}, "doping_at_that_power_factor_per_cm3": {"900 K": 2e+20}, "seebeck_coefficient_at_that_power_factor_microvolt_per_K": {"900 K": 100}}, "overlap_of_these_bands_eV": 0.06}, "ground_state": {"method": "r²SCAN+rVV10", "program": "dft", "energy_above_hull_meV_per_atom": 17, "magnetic_order": "none"}, "notes_on_the_results": {"notes": ["The bands are r²SCAN's, corrected by a fit to HSE06's own levels at 56 k-points. Near the edges the fit misses a point that is left out of it by about 10 meV, on average.", "The bands have an overlap of 0.06 eV, against an overlap of 0.14 eV in r²SCAN with spin–orbit coupling. A narrow gap or an overlap can change much with the method, and these results with it. HSE06 was made self-consistent on a thin k-mesh, which can widen a narrow gap by about 0.05 eV.", "Within 0.3 eV of their top, the valence bands have maxima at a point near k = (0.07, 0, 0.32) (6 valleys, with one spin) and at a point near k = (0.07, 0, 0.26) (6 valleys, with one spin, 0.23 eV lower). Here k is in the reciprocal axes of the conventional cell. Valleys with a barrier of under 15 meV between them count as one. Where the coupling parts the spins, a valley that is named for a point may lie beside it.", "The undoped crystal's own electrons and holes change the coefficient by 10 μV/K or more up to 10¹⁹ per cm³ at 300 K, up to 10²⁰ at 600 K and up to 10²⁰ at 900 K, and the second set's often at heavier doping and lower temperature too. Those values hang on the overlap, and on giving electrons and holes the same relaxation time.", "The undoped values hang on the overlap, and the coefficient above all on the assumption that electrons and holes have the same relaxation time. At 300, 600 and 900 K the two sets disagree even in its sign, so the bands alone don't settle it.", "The highest power factor is sought among the dopings of 10¹⁷ to 10²¹ per cm³ that give the coefficient the carriers' own sign, and leave the Fermi level within 0.5 eV of the overlap. At 300, 600 and 900 K its coefficient is under 100 μV/K in size, so the carriers' own conduction of heat would leave a poor thermoelectric.", "The remaining notes are on the crystal's structure and ground state.", "The crystal's relaxation moved far from the starting structure.", "Another structure of this formula, one from Alexandria in space group R-3m, lies 9 meV per atom below the crystal."]}, "run_times": {"this_property": ["r²SCAN single point, 2 runs (7 atoms): 5 s (49 k-points) and 11 s (196 k-points) on 4 vCPUs (AMD EPYC).", "r²SCAN single point with band energies, 6 runs (7 atoms, 121 k-points): from 10 s (bands at 15 k-points) to 18 s (bands at 88 k-points) on 4 vCPUs (AMD EPYC), summing to 75 s.", "r²SCAN+SOC single point with band energies, 7 runs (7 atoms, 100 k-points): from 15 s (bands at 13 k-points) to 42 s (bands at 125 k-points) on 16 vCPUs, summing to 3.5 min.", "r²SCAN+SOC single point with band energies, 2 runs (7 atoms, 100 k-points, bands at 4 k-points): 17 to 25 s each on 4 vCPUs (AMD EPYC).", "Gaussian-process model of a hybrid's correction to the bands, 4 runs: 2 to 4 s each on 4 vCPUs (Intel Xeon), summing to 12 s.", "HSE06+SOC single point with band energies, 3 runs (7 atoms, 16 k-points, light settings): from 2.5 min (bands at 16 k-points) to 3.0 min (bands at 20 k-points) on 16 vCPUs (AMD EPYC), summing to 8.4 min.", "BoltzTraP2, band interpolation and Boltzmann transport (7 atoms, 14 bands, 334 irreducible k-points): 13 s on 4 vCPUs (Intel Xeon).", "BoltzTraP2, band interpolation and search for valleys (7 atoms, 14 bands, 334 irreducible k-points): 11 s on 4 vCPUs (Intel Xeon).", "Together these used 3.4 vCPU-hours."]}}